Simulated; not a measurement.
{"formula": "ScMg3Pt3", "space_group": "Cmmm", "property": "plasma frequency and Fermi velocity", "method": {"name": "r²SCAN", "program": "The DFT code and BoltzTraP2 26.3.1", "known_error": "In our tests on 28 metals, its plasma frequencies missed the measured ones by 13% in the median and were mostly too high, most of all in the magnets Fe and FeSn, at 1.7 and 2.6 times the measured."}, "notes": ["BoltzTraP2 interpolated the bands from 2431 irreducible k-points. The sums over the Fermi surface are at 300 K, without spin–orbit coupling. The plasma frequency is Drude's, unscreened. All electrons are taken to have one mean free path λ, which isn't calculated. Correlations that make electrons heavier are left out."], "values": {"plasma_frequency_eV": 4.45, "rms_fermi_velocity_1e5_m_per_s": 6.35, "resistivity_times_mean_free_path_1e-16_ohm_m2": 16.9, "lowest_plasma_frequency_eV": 3.31, "highest_plasma_frequency_eV": 5.19, "resistivity_times_mean_free_path_along_best_axis_1e-16_ohm_m2": 13.0, "resistivity_times_mean_free_path_along_worst_axis_1e-16_ohm_m2": 27.2}, "structure": {"cell": {"a": 9.239, "b": 9.284, "c": 5.936}, "sites": [["Sc", "4g", 0.2419, 0, 0], ["Mg", "4h", 0.2572, 0, 0.5], ["Mg", "4i", 0, 0.2472, 0], ["Mg", "4j", 0, 0.2527, 0.5], ["Pt", "4k", 0, 0, 0.2571], ["Pt", "8m", 0.25, 0.25, 0.254]], "relaxed_in": "r²SCAN", "starting_structure": "a calculated one from the Alexandria database"}, "ground_state": {"method": "r²SCAN", "program": "dft", "energy_above_hull_meV_per_atom": 93, "magnetic_order": "none"}, "notes_on_the_results": {"notes": ["The plasma frequency is 5.19 eV along a, 4.64 along b and 3.31 along c, with a root mean square of 4.45. On their own k-mesh, these sums have 0.34 states per eV and atom at the Fermi level.", "The resistivity times λ is 13.0 × 10⁻¹⁶ Ω m² along a, 15.8 along b and 27.2 along c, with a harmonic mean of 16.9."]}, "run_times": {"this_property": ["r²SCAN single point with band energies, 11 runs (14 atoms, 180 k-points): from 14 s (bands at 58 k-points) to 47 s (bands at 888 k-points) on 16 vCPUs (Intel Xeon), summing to 5.3 min.", "BoltzTraP2, band interpolation and Boltzmann transport, 5 runs (14 atoms, 7 bands): from 7 s (58 irreducible k-points) to 45 s (2,431 irreducible k-points) on 4 vCPUs (AMD EPYC), summing to 79 s.", "Together these used 90 vCPU-minutes."]}}